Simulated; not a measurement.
{"film": "amorphous Ga–Zn oxide (Ga:Zn = 5:1)", "defect": "one H in an oxygen vacancy", "method": "Plane-wave PAW DFT in VASP 6.6.1, with the potentials In_d, Ga_d_GW, Zn, O and H, at 450 eV, in a periodic amorphous cell of about 72 metal atoms, made self-consistent at the one k-point (¼, ¼, ¼). Each run begins with a rough one in PBEsol, which in a charged cell gives a BRMIX warning, as it starts from neutral atoms. Every run is a single point at a structure that r²SCAN relaxed in our DFT code, in a cell that a learned potential had quenched. A defect's structure is a minimum from a search about one site. It needn't be the lowest there, nor its charge the stable one. The cell has one defect for about 100 O, and a uniform background cancels any charge. Its O are matched to the perfect film's by the least movement, which also names any vacant site, and a distance from the defect is from the nearest of that site and its H. r²SCAN and LAK are meta-GGAs, and HSE06 is a screened hybrid. A shift is a core electron's binding energy, as XPS sees it, less its element's mean in the perfect cell. An initial-state shift has no hole, and is that of the depth of r²SCAN's 1s level, for the metals too. A shift with the hole comes from the cost in total energy of taking an electron from one atom's O 1s, In 3d, Ga 2p or Zn 2p shell and out of the cell, while the valence electrons relax, without spin, and the atoms and the other core electrons are held. That cost less the 1s level's depth is set against its mean over eight O, or two atoms of that metal, drawn at random from the perfect cell, and the difference is added to the initial-state shift. A defect's cell is aligned with the perfect one on the levels of the half of the atoms that lie furthest from the defect. The atoms described are any hydroxyl's O, the nearest metal to any H on metal and, where electrons are trapped, the nearby metal or pair of metals whose spheres gain most s electrons in r²SCAN. Beside an H, those must also match the metals that hold the electrons in our DFT code. If that leaves no O or no metal, the most changed one is added, which is that within 4 Å whose 1s level the defect moves most, up or down. In, Ga and Zn count as bonded to O within 2.65, 2.35 and 2.5 Å, and to H within 2.45, 2.2 and 2.25, and H to O within 1.3.", "film's_making": "The film is modelled by 8 cubic, periodic and stoichiometric cells of 174 atoms, with no surface and no hydrogen of their own. A learned potential cooled each from a melt, at 10 K/ps from 1,900 to 700 K, at no pressure. r²SCAN relaxed the cells to zero pressure, though a cube keeps a shear stress of about 1 GPa, and aged them: it put a vacancy (neutral, and +2) or a proton at each O, or a hydride beside each metal atom, relaxed, undid that and relaxed again, and kept any form that was over 0.04 eV lower with no O–O or metal–metal bond. A wider search can still find lower ones. A sputtered or ALD film isn't made so, and its structure may differ.", "known_errors": "An initial-state shift can have the wrong sign beside a defect: in our first 450 or so defects, r²SCAN's hole added 0.4 to 1.0 eV at a hydroxyl, and took 0.3 to 1.0 eV from a metal with trapped electrons, 0.2 ± 0.1 from a hydride's metal and 0.1 ± 0.2 from an O beside a vacancy. Beside a charged defect that was alone, with no free carriers, the shifts would be roughly 0.2 eV higher for each positive charge and lower for each negative one, which can be 100% of them, and that isn't added. The few drawn atoms leave the zero of the shifts with a hole unsure by about 0.04 eV, or 8% of a shift of 0.5 eV. In five defects' cells, a cutoff of 600 eV or four k-points moved r²SCAN's shifts by at most 0.01 eV, or 2% of their mean size. Between gases, such shifts were within about 5% of those of PySCF with all electrons, though each metal had only two or three gases. No larger cell was tried, and no second code has repeated a film.", "lab_check": "Against hydroxyls' measured O 1s shifts in eight crystalline hydroxides and oxyhydroxides, r²SCAN's were 14% (0.16 eV) off on average, mostly too small, which passes our bar of 25%. LAK's and HSE06's were 12% off. In amorphous InGaZnO₄, ZnGa₂O₄ and ZnAl₂O₄, seven separations of O 1s from a metal's line, less the same in that metal's own oxide, were 92% (0.23 eV) off in r²SCAN, which misses that bar, though the sources themselves scatter by 0.1 to 0.3 eV. The shifts of metal–metal bonds in GaSe and InSe had the right sign and were 33% too small, but are too few for a test. No shift at a vacancy or a hydride was checked.", "series": "XPS shifts: single H atoms in oxygen vacancies in amorphous Ga–Zn oxide (Ga:Zn = 5:1)", "cell": {"name": "cell 7, site 93", "atoms_with_no_defect": "Ga60 Zn12 O102", "side_Å": 12.86, "film's_density_g/cm³": 5.2}, "charge": "−1", "hydrogen_is": "H on metal", "metals_about_the_vacant_site_in_the_perfect_film": "Ga3", "atoms_within_4_Å_of_the_defect_or_described_below,_by_their_numbers_in_this_cell,_xyz_in_Å": "the vacant site: 1.08 0.55 -1.77; H 173: 0.00 0.00 0.00; Ga 11: 2.46 0.19 -1.36; Ga 55: -0.56 0.32 1.47; Ga 8: 0.81 -0.34 -3.10; O 143: 2.08 1.76 -0.51; Ga 46: 0.21 2.17 -0.67; O 128: 0.08 2.19 1.18; O 120: -1.98 -0.95 1.31; O 123: -1.00 -0.69 -2.99; O 129: -1.31 1.85 -1.57; O 119: 2.62 -1.23 -0.14; O 148: 0.46 -0.64 2.76; O 100: 0.79 0.76 -4.67; O 113: 1.60 -2.07 -3.07; Ga 18: -1.40 -2.67 0.82; O 112: -0.07 -3.16 -0.30; O 141: 2.93 2.75 -3.20; Ga 44: 2.48 1.53 -4.51; O 91: 4.31 0.31 -1.90; Zn 69: 1.56 -2.62 -1.17; O 82: 0.86 3.78 -1.30; Ga 21: 2.70 3.42 -1.35; Ga 59: -2.35 0.54 -2.39; O 132: -1.52 1.31 2.92; O 73: -3.49 0.14 -0.86; O 84: 3.57 0.01 -4.67; Ga 22: -3.69 -1.08 0.44; Ga 1: 1.54 3.04 1.91", "about_this_form": ["A wider search in r²SCAN has since found a lower form at this site and charge.", "Its H is bonded as at charge +1, and metals nearby trap the two further electrons. Except in Ga-rich films with no In, such forms nearly always lie over their site's form at +1 in HSE06, even with the Fermi level at the conduction edge."], "atoms": [{"line": "O 1s of atom 113", "is": "the most changed O within 4 Å", "neighbours_(and_how_many_O_each_metal_has)": "Ga at 1.82 Å (4 O), Ga at 1.90 Å (3 O), Zn at 1.98 Å (4 O)", "from_the_defect_Å": 2.97, "in_the_perfect_film": "Ga at 1.85 Å (4 O), Ga at 1.87 Å (4 O), Zn at 2.00 Å (4 O)", "moved_from_there_Å": 0.23, "initial-state_shift_in_r²SCAN_eV": -0.22, "of_which_the_change_from_the_perfect_film_eV": -0.66, "shift_with_the_hole_eV": {"r²SCAN": -0.42, "LAK": -0.43, "HSE06": -0.43}}, {"line": "Ga 2p of atom 55", "is": "the nearest metal to an H on metal", "neighbours": "O at 1.90, 1.92, 2.00 and 2.00 Å; H at 1.61 Å; nearest metal Ga at 2.93 Å", "from_the_defect_Å": 1.61, "in_the_perfect_film": "O at 1.77, 1.82, 1.86 and 1.88 Å; nearest metal Ga at 3.09 Å", "moved_from_there_Å": 0.21, "initial-state_shift_in_r²SCAN_eV": -0.12, "of_which_the_change_from_the_perfect_film_eV": 0.03, "shift_with_the_hole_eV": {"r²SCAN": -0.21, "LAK": -0.22, "HSE06": -0.23}}, {"line": "Ga 2p of atom 8", "is": "a metal with a share of the trapped electrons", "neighbours": "O at 1.85, 1.90 and 1.92 Å; nearest metal Ga at 2.45 Å", "from_the_defect_Å": 1.62, "in_the_perfect_film": "O at 1.80, 1.85, 1.85 and 1.85 Å; nearest metal Ga at 2.96 Å", "moved_from_there_Å": 0.29, "s_electrons_gained_in_r²SCAN": 0.1, "initial-state_shift_in_r²SCAN_eV": -0.06, "of_which_the_change_from_the_perfect_film_eV": -0.19, "shift_with_the_hole_eV": {"r²SCAN": -0.41, "LAK": -0.48, "HSE06": -0.43}}, {"line": "Ga 2p of atom 11", "is": "a metal with a share of the trapped electrons", "neighbours": "O at 1.83, 1.88 and 1.93 Å; nearest metal Ga at 2.45 Å", "from_the_defect_Å": 1.48, "in_the_perfect_film": "O at 1.79, 1.82, 1.85 and 1.87 Å; nearest metal Ga at 3.04 Å", "moved_from_there_Å": 0.6, "s_electrons_gained_in_r²SCAN": 0.08, "initial-state_shift_in_r²SCAN_eV": -0.14, "of_which_the_change_from_the_perfect_film_eV": -0.23, "shift_with_the_hole_eV": {"r²SCAN": -0.5, "LAK": -0.57, "HSE06": -0.54}}], "other_atoms_within_4_Å": {"columns": "the atom (and its neighbours), its distance from the defect in Å, its initial-state shift in r²SCAN, and the change in that from the perfect film, in eV", "rows": ["O 143 (Ga3) 2.01 -0.45 0.07", "Ga 46 (4 O) 2.14 -0.37 -0.19", "O 128 (Ga3) 2.50 -0.23 -0.50", "O 120 (Ga3, was Ga2) 2.56 -0.23 0.36", "O 123 (Ga3) 2.71 0.08 -0.19", "O 129 (Ga3) 2.73 -0.79 -0.18", "O 119 (Ga2Zn) 2.86 0.01 -0.54", "O 148 (Ga2Zn) 2.87 0.07 -0.20", "O 100 (Ga3) 2.93 0.06 -0.28", "Ga 18 (4 O) 3.12 -0.06 0.18", "O 112 (GaZn2) 3.17 -0.47 -0.05", "O 141 (Ga2Zn) 3.21 -0.34 -0.02", "Ga 44 (4 O) 3.22 0.12 -0.11", "O 91 (Ga3) 3.24 0.41 -0.33", "Zn 69 (4 O) 3.26 -0.05 -0.20", "O 82 (Ga3) 3.27 -0.58 -0.53", "Ga 21 (5 O, was 6 O) 3.31 -0.50 -0.16", "Ga 59 (5 O) 3.39 -0.20 -0.07", "O 132 (Ga3) 3.54 0.40 -0.32", "O 73 (Ga3) 3.60 -0.03 0.11", "O 84 (Ga2Zn) 3.85 -0.03 -0.09", "Ga 22 (4 O) 3.87 0.15 -0.20", "Ga 1 (4 O, was 5 O) 3.90 0.16 0.04"]}, "initial-state_shifts_in_r²SCAN_of_the_cell's_101_O": {"mean_change_from_the_perfect_film_of_the_16_within_4_Å_eV": -0.21, "greatest_eV": {"here": 0.72, "at_the_same_sites_in_the_perfect_film": 0.88}, "number_over_+0.8_eV": {"here": 0, "at_the_same_sites_in_the_perfect_film": 3}}, "rough_addition_to_the_shifts_beside_the_defect_if_it_were_alone,_with_no_background_or_free_carriers,_as_a_point_charge_in_the_film's_calculated_static_permittivity_eV": -0.24, "mean_seconds_for_one_hole_on_16_vCPUs,_with_the_last_two_starting_from_r²SCAN's_orbitals": {"the start in PBEsol": 268, "r²SCAN": 392, "LAK": 419, "HSE06": 3399}, "run_times": ["r²SCAN ground state, with core levels and field gradients, in VASP, 2 runs (174 atoms): 628 to 826 s each on 16 vCPUs (AMD EPYC).", "single points with a core hole in r²SCAN, then LAK, then HSE06, in VASP, 4 runs (174 atoms): 3,570 to 6,146 s each on 16 vCPUs (AMD EPYC, Intel Xeon).", "LAK ground state, with core levels and field gradients, in VASP (174 atoms): 752 s on 16 vCPUs (AMD EPYC).", "HSE06 ground state, with core levels and field gradients, in VASP (174 atoms): 3,853 s on 16 vCPUs (AMD EPYC)."]}